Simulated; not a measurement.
{"formula": "TiPd4Sn", "space_group": "C2/m", "property": "electric field gradients and quadrupole couplings", "method": {"name": "r²SCAN", "program": "our DFT code", "known_error": "In our tests on 74 crystals, 83 quadrupole couplings of various elements lay typically 10% from the measured ones, and within 25% four times in five, though small ones can be far off."}, "notes": ["The gradients are for atoms at rest. Vzz is the tensor's principal value of largest size. A coupling is the size of eQVzz/h, for the isotope's tabulated quadrupole moment Q (Stone, IAEA, INDC(NDS)-0833, 2021). A site's number counts its element's sites in the structure's order.", "Spin–orbit coupling is left out, which can move the gradients at and beside Sn. In our tests it moved some heavy elements' by next to nothing, and Bi's in Bi₂Se₃ by over half."], "caution": "Some of these results are doubtful; see the notes after them.", "values": {"sites": {"Ti": {"Vzz_1e21_V_per_m2": 2.0, "asymmetry": 0.66, "Vzz_axis": "towards a neighbouring Sn", "isotope": "49Ti", "quadrupole_coupling_size_MHz": 11.9, "highest_NQR_line_MHz": 2.44}, "Pd1": {"Vzz_1e21_V_per_m2": 3.71, "asymmetry": 0.62, "isotope": "105Pd", "quadrupole_coupling_size_MHz": 59.2, "highest_NQR_line_MHz": 16.7}, "Pd2": {"Vzz_1e21_V_per_m2": 4.12, "asymmetry": 0.67, "isotope": "105Pd", "quadrupole_coupling_size_MHz": 65.8, "highest_NQR_line_MHz": 18.4}, "Sn": {"Vzz_1e21_V_per_m2": -8.21, "asymmetry": 0.54}}}, "structure": {"cell": {"a": 9.063, "b": 3.742, "c": 5.906, "beta": 108.69}, "sites": [["Ti", "2a", 0, 0, 0], ["Pd", "4i", 0.3362, 0, 0.155], ["Pd", "4i", 0.3396, 0, 0.6788], ["Sn", "2c", 0, 0, 0.5]], "relaxed_in": "r²SCAN", "starting_structure": "a calculated one from the Alexandria database"}, "ground_state": {"method": "r²SCAN", "program": "our DFT code", "energy_above_hull_meV_per_atom": 39, "magnetic_order": "none"}, "notes_on_the_results": {"notes": ["The gradient at Pd1 and Pd2 is what is left of large parts that cancel. In our repeats of gradients over 0.3 × 10²¹ V/m² that passed our other checks, our DFT code's and VASP's sizes differed by over a quarter at 3 of 36 sites of Pd and 12 of 55 of Pt.", "At Pd1, Pd2 and Sn, a coarser mesh of k-points may change the gradient by up to a quarter, or by 0.04 × 10²¹ V/m² where it is small."]}, "run_times": {"this_property": ["Our DFT code, r²SCAN single point with electric field gradients, 2 runs (6 atoms): 19 s (1,944 k-points) and 34 s (4,500 k-points) on 16 vCPUs (AMD EPYC)."]}}